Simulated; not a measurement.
{"material": "amorphous Al₃₇Sr₃₅Si₂₈ oxynitride with 15% N", "family": "silicate glasses and oxynitrides", "design": {"base": "Al", "second": "Sr", "second_percent": 35, "third": "Si", "third_percent": 28, "fourth": null, "fourth_percent": 0, "nitrogen": 15}, "nominal_atomic_percent": {"Al": 15.66, "N": 8.65, "O": 49.03, "Si": 11.85, "Sr": 14.81}, "method": "One cell of this glass, which learned potentials quenched from the melt and DFT then relaxed. One cell's values scatter about the glass's. Springs kept the hot anions from pairing. So fast a quench leaves more disorder than a real glass has, and the composition may really crystallise or unmix. VASP then calculated the cells in r²SCAN+rVV10 at one k-point, without spin. A cell counts as relaxed if no force is over 0.15 eV/Å. A learned potential proposes how the ions follow a strain or a field, and directions in which it slides are pinned. That can leave one cell's modulus a fifth too high. The moduli are Voigt's averages, an upper bound. Neighbours are counted within 1.32 times the cation's usual distance to its three nearest anions, and their means are over the cations. The mean bond length averages each kind of bond's median. The formation energy is from the elements' crystals and molecules, whose runs had their own cutoff and k-meshes, with no correction. The electrons' responses are plain r²SCAN's. The spectrum is of independent electrons on a finer mesh, with the empty bands raised by HSE06's shift. Tauc's line is fitted where α is 30,000 to 200,000 per cm, and no gap is given where it ends well below the cells' lowest transitions. The index is at 633 nm, from ε∞ in a finite field, with that spectrum's dispersion.", "check_against_measurements": {"summary": "Against measurements on dense films and bulk glasses of oxides and oxynitrides, this method's mean error, and its root-mean-square error in a change, were: density 1% low and 5% (45 cases); Young's modulus 18% low and 21% (29 cases); index 1% high and 3% (34 cases); dielectric constant κ 3% low and 37% (76 cases); Tauc gap 13% low and 23% (31 cases, and 1 with no value). Over amorphous materials of all sorts, they were 1% high and 2% for 50 bond lengths, and 1% high and 13% for 53 coordination numbers. No formation energy or thermal conductivity was compared.", "properties": {"density": {"bar": "met", "least_change_taken_as_resolved": "12%"}, "Young's modulus": {"bar": "missed, with an error in a change of 21% (23% among films), against a bar of 11% and 64% for predicting no change", "least_change_taken_as_resolved": "26%"}, "refractive index": {"bar": "missed, with an error in a change of 4.1% among films, against a bar of 3.5% and 19% for predicting no change", "least_change_taken_as_resolved": "7%"}, "dielectric constant κ": {"bar": "missed, with an error in a change of 37% (45% among films), against a bar of 15% and 90% for predicting no change", "least_change_taken_as_resolved": "45%"}, "Tauc gap": {"bar": "missed, with an error in a change of 23%, against a bar of 9% and 39% for predicting no change", "least_change_taken_as_resolved": "26%"}, "mean bond length": {"bar": "missed, with an error in a change of 2.7% among films, against a bar of 2% and 22% for predicting no change", "least_change_taken_as_resolved": "4%"}, "mean coordination number": {"bar": "missed, with an error in a change of 13% (15% among films), against a bar of 10% and 69% for predicting no change", "least_change_taken_as_resolved": "17%"}}}, "atoms_in_the_cell": {"Al": 16, "N": 8, "O": 51, "Si": 12, "Sr": 15}, "density_g_per_cm3": 3.499, "youngs_modulus_gpa": 90.401, "mean_coordination": 5.093, "mean_bond_length_angstrom": 2.171, "formation_energy_ev_per_atom": -2.961, "static_dielectric_constant": 9.33, "refractive_index": 1.705, "tauc_gap_ev": 4.963, "bulk_modulus_gpa": 71.384, "shear_modulus_gpa": 35.068, "electronic_dielectric_constant": 2.847, "hse06_gap_between_levels_at_gamma_ev": 4.059, "failures": [], "structure_from_the_learned_potential": {"cubic_cell_side_angstrom": 11.296, "positions_angstrom": {"Al": [[11.095, 5.27, 0.612], [7.443, 4.932, 7.816], [8.938, 7.417, 7.506], [0.078, 8.26, 5.249], [1.605, 6.198, 9.708], [7.303, 2.39, 6.161], [4.246, 7.113, 2.213], [3.406, 1.549, 5.368], [3.752, 4.836, 0.409], [10.37, 10.209, 3.215], [7.21, 9.565, 3.276], [9.936, 7.297, 10.896], [8.155, 9.027, 9.381], [1.517, 6.398, 3.2], [2.149, 0.952, 8.248], [0.946, 11.082, 5.568]], "N": [[6.279, 6.087, 8.616], [8.696, 10.129, 2.428], [7.449, 8.942, 11.216], [9.255, 10.4, 8.92], [7.437, 8.574, 7.708], [4.998, 10.24, 10.736], [10.12, 8.946, 0.372], [0.059, 3.702, 11.073]], "O": [[4.746, 5.538, 1.646], [8.67, 0.083, 0.139], [3.425, 1.465, 7.144], [2.883, 6.054, 10.883], [0.927, 3.815, 5.224], [7.045, 10.822, 4.459], [4.724, 8.298, 8.012], [9.285, 5.899, 0.571], [2.598, 7.655, 2.534], [4.875, 1.121, 4.389], [10.332, 8.164, 6.696], [9.903, 2.252, 2.205], [5.953, 9.946, 2.084], [6.253, 2.618, 1.096], [6.488, 0.806, 6.524], [7.478, 8.098, 4.148], [1.617, 4.636, 8.922], [7.723, 2.528, 4.501], [8.296, 3.86, 9.018], [5.01, 4.138, 10.557], [9.252, 7.542, 9.311], [5.907, 6.974, 6.061], [2.937, 0.267, 0.832], [0.217, 5.754, 2.213], [0.178, 6.502, 10.674], [4.608, 1.535, 10.42], [0.399, 10.5, 1.999], [1.555, 2.099, 9.418], [5.048, 7.927, 0.793], [2.825, 5.376, 6.303], [11.175, 11.261, 10.781], [10.642, 11.233, 4.701], [0.887, 0.175, 7.284], [2.961, 11.082, 9.354], [4.727, 10.19, 5.746], [9.512, 1.72, 9.651], [10.442, 8.605, 3.851], [3.553, 3.158, 1.001], [0.797, 6.752, 4.796], [6.504, 3.726, 6.916], [8.817, 5.76, 7.009], [8.897, 2.104, 7.012], [6.956, 5.623, 3.875], [1.394, 9.382, 5.512], [10.825, 3.431, 8.282], [3.58, 3.251, 5.065], [1.461, 9.18, 11.046], [2.673, 5.126, 3.603], [4.964, 7.471, 3.768], [2.095, 0.68, 4.598], [1.732, 7.377, 8.458]], "Si": [[9.654, 0.162, 10.105], [0.675, 3.441, 9.536], [5.721, 0.035, 5.249], [6.342, 6.965, 4.484], [0.255, 9.898, 0.453], [5.855, 9.361, 0.544], [9.341, 2.779, 8.417], [3.794, 0.113, 10.787], [6.092, 7.473, 7.674], [4.939, 2.739, 0.158], [8.698, 9.809, 0.78], [2.427, 4.409, 5.049]], "Sr": [[0.4, 9.383, 8.617], [3.377, 7.809, 6.0], [7.662, 1.18, 2.552], [2.928, 10.224, 2.876], [3.471, 8.34, 10.104], [9.287, 6.612, 3.158], [10.283, 2.504, 4.511], [8.761, 10.616, 6.474], [1.044, 1.846, 1.146], [4.246, 4.11, 7.919], [6.601, 6.117, 11.056], [0.321, 5.498, 6.913], [8.884, 3.144, 0.279], [5.183, 10.733, 8.143], [5.377, 3.806, 3.411]]}}, "structure_relaxed_by_dft": {"cubic_cell_side_angstrom": 11.263, "positions_angstrom": {"Al": [[11.058, 5.245, 0.619], [7.413, 4.928, 7.797], [8.907, 7.4, 7.485], [0.077, 8.238, 5.24], [1.602, 6.178, 9.696], [7.27, 2.393, 6.141], [4.231, 7.093, 2.206], [3.398, 1.554, 5.343], [3.738, 4.82, 0.429], [10.348, 10.165, 3.201], [7.191, 9.526, 3.276], [9.897, 7.269, 10.864], [8.12, 9.005, 9.353], [1.512, 6.4, 3.193], [2.149, 0.949, 8.219], [0.941, 11.064, 5.544]], "N": [[6.26, 6.088, 8.606], [8.676, 10.082, 2.421], [7.428, 8.904, 11.187], [9.226, 10.369, 8.889], [7.407, 8.562, 7.677], [4.996, 10.214, 10.695], [10.102, 8.915, 0.36], [0.053, 3.68, 11.049]], "O": [[4.755, 5.518, 1.65], [8.646, 0.08, 0.139], [3.427, 1.46, 7.117], [2.864, 6.044, 10.888], [0.923, 3.815, 5.21], [7.041, 10.791, 4.451], [4.695, 8.293, 7.971], [9.243, 5.875, 0.582], [2.588, 7.656, 2.531], [4.863, 1.125, 4.353], [10.304, 8.154, 6.686], [9.865, 2.236, 2.193], [5.934, 9.925, 2.088], [6.245, 2.61, 1.064], [6.457, 0.814, 6.501], [7.471, 8.068, 4.159], [1.634, 4.617, 8.911], [7.675, 2.519, 4.475], [8.27, 3.861, 8.996], [4.973, 4.129, 10.517], [9.211, 7.515, 9.284], [5.878, 6.938, 6.049], [2.929, 0.259, 0.829], [0.214, 5.745, 2.216], [0.165, 6.47, 10.639], [4.572, 1.53, 10.361], [0.412, 10.461, 1.996], [1.557, 2.077, 9.401], [5.032, 7.906, 0.795], [2.823, 5.367, 6.296], [11.15, 11.228, 10.753], [10.605, 11.192, 4.684], [0.877, 0.195, 7.256], [2.944, 11.024, 9.311], [4.704, 10.158, 5.699], [9.487, 1.723, 9.625], [10.422, 8.557, 3.828], [3.546, 3.138, 1.014], [0.814, 6.734, 4.803], [6.473, 3.726, 6.897], [8.791, 5.744, 6.977], [8.866, 2.112, 6.984], [6.93, 5.597, 3.86], [1.387, 9.364, 5.507], [10.807, 3.424, 8.257], [3.576, 3.251, 5.044], [1.473, 9.141, 11.0], [2.678, 5.137, 3.589], [4.951, 7.47, 3.755], [2.087, 0.689, 4.57], [1.73, 7.347, 8.43]], "Si": [[9.63, 0.164, 10.073], [0.682, 3.422, 9.52], [5.708, 0.039, 5.219], [6.319, 6.943, 4.478], [0.268, 9.858, 0.45], [5.843, 9.336, 0.544], [9.318, 2.783, 8.39], [3.775, 0.101, 10.743], [6.065, 7.463, 7.652], [4.915, 2.723, 0.141], [8.68, 9.768, 0.778], [2.425, 4.412, 5.033]], "Sr": [[0.426, 9.369, 8.589], [3.354, 7.784, 5.973], [7.636, 1.162, 2.525], [2.972, 10.211, 2.878], [3.477, 8.302, 10.063], [9.257, 6.551, 3.171], [10.237, 2.51, 4.501], [8.737, 10.59, 6.453], [1.01, 1.812, 1.155], [4.225, 4.106, 7.907], [6.603, 6.081, 11.043], [0.332, 5.491, 6.918], [8.826, 3.15, 0.271], [5.173, 10.701, 8.106], [5.366, 3.776, 3.408]]}}, "run_times": ["melt and quench on the learned potential PET-MAD-S 1.6 (with VASP's single points, to correct its pressure), 6 runs (97 to 104 atoms): 7,102 to 10,450 s each on 4 vCPUs (AMD EPYC).", "r²SCAN+rVV10 relaxation in VASP, 6 runs (97 to 104 atoms): 353 to 974 s each on 16 vCPUs (AMD EPYC, Intel Xeon).", "r²SCAN response to a field in VASP, 4 runs (97 to 102 atoms): 1,042 to 1,451 s each on 16 vCPUs (AMD EPYC).", "r²SCAN+rVV10 force constants in VASP, 4 runs (97 to 102 atoms): 403 to 619 s each on 16 vCPUs (AMD EPYC, Intel Xeon).", "r²SCAN+rVV10 elastic constants in VASP, 6 runs (97 to 104 atoms): 592 to 1,307 s each on 16 vCPUs (AMD EPYC, Intel Xeon).", "HSE06 levels in VASP, 4 runs (97 to 102 atoms): 141 to 295 s each on 16 vCPUs (AMD EPYC).", "r²SCAN optical spectrum in VASP, 4 runs (97 to 102 atoms): 340 to 524 s each on 16 vCPUs (AMD EPYC, Intel Xeon)."]}